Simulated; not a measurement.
{"formula": "Li2BeBr4", "space_group": "I-42m", "property": "spin–orbit splittings at the band edges", "method": {"name": "r²SCAN with spin–orbit coupling", "program": "dft", "known_error": "In our tests on 11 semiconductors with no atom heavier than tellurium, r²SCAN's split-off energies were typically 5% under the measured ones (in Carrier and Wei, arXiv:cond-mat/0403409), while its gaps are usually too narrow, and its spin splittings have had only one test against measurement (Sakano et al., arXiv:1205.3005)."}, "notes": ["The bands, and so the gap, were made self-consistent with spin–orbit coupling, with no atom moved.", "The remaining notes are on the crystal's structure and ground state.", "The gap of a halide in r²SCAN+rVV10 is typically 25 to 35% too narrow, by our tests."], "caution": "The crystal's structure or ground state is in some doubt; see the notes after the results.", "values": {"r²SCAN_gap_without_the_coupling_eV": 5.76, "r²SCAN_gap_with_the_coupling_eV": 5.66, "valence_top_at": "Γ", "conduction_bottom_at": "Γ", "valence_split_off_energy_eV": 0.52, "valence_spin_splitting_meV": 0, "valence_spin_splitting_coefficient_α_eV_Å": "under 0.05", "conduction_spin_splitting_meV": 0, "conduction_spin_splitting_coefficient_α_eV_Å": "under 0.05"}, "structure": {"cell": {"a": 6.202, "c": 9.351}, "sites": [["Li", "4c", 0, 0.5, 0], ["Be", "2a", 0, 0, 0], ["Br", "8i", 0.2093, 0.2093, 0.1297]], "relaxed_in": "r²SCAN+rVV10", "starting_structure": "a calculated one from the Alexandria database"}, "ground_state": {"method": "r²SCAN+rVV10", "program": "dft", "energy_above_hull_meV_per_atom": 33, "magnetic_order": "none"}, "notes_on_the_results": {"notes": ["Without the coupling, the valence edge at Γ has three levels within 269 meV. With it, the second pair of levels there lies 207 meV lower than the first, and the third 666 meV lower. That fits one threefold level which the crystal field has split, with a split-off energy of 525 meV, though the levels' orbitals weren't examined.", "Without the coupling, the conduction edge isn't a threefold level that lies clear of the other bands, so it gets no split-off energy.", "Spins at the valence edge: the band's two branches lie within 1 meV of each other. Near Γ they have no splitting that is linear in k, or one with a coefficient under 0.05 eV Å. The fit gives about 0.007, which is too small to be resolved here.", "Spins at the conduction edge: the band's two branches lie within 1 meV of each other. Near Γ they have no splitting that is linear in k, or one with a coefficient under 0.05 eV Å.", "The remaining notes are on the crystal's structure and ground state.", "The crystal's relaxation moved far from the starting structure.", "The crystal lies 33 meV per atom above another structure of this formula, one built by analogy in space group Pnma."]}, "run_times": {"this_property": ["r²SCAN single point, 2 runs (7 atoms): 5 s (75 k-points) and 6 s (200 k-points) on 4 vCPUs (Intel Xeon).", "r²SCAN single point with band energies, 2 runs (7 atoms, 75 k-points): 5 s (bands at 3 k-points) and 10 s (bands at 59 k-points) on 4 vCPUs (Intel Xeon).", "r²SCAN+SOC single point with band energies (7 atoms, 75 k-points, with a search for the band edges over many further k-points): 13 s on 16 vCPUs (Intel Xeon).", "Together these used 5.2 vCPU-minutes."]}}